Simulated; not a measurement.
{"formula": "Li3LaSe3", "space_group": "R-3", "property": "Bader charges", "method": {"name": "r²SCAN, with Bader's analysis of the density", "program": "our DFT code", "known_error": "In our tests on over 100 crystals, our DFT code's and VASP's mean charges of an element differed by 0.01 e in the median, and by about 0.3 e at most, in perchlorates, where our DFT code's match a calculation with all the electrons."}, "notes": ["A Bader charge is not an oxidation state: in a salt it's usually smaller, and in an alloy it also counts how the atoms share the space.", "Our own script averages the atoms' charges, and gives any maximum of the density on a bond between two like atoms of a non-metal or metalloid to those atoms.", "The remaining notes are on the crystal's structure and ground state.", "The gap in r²SCAN is typically 20 to 30% too narrow, by our tests."], "values": {"mean_charges_e": {"Li": 0.88, "La": 1.85, "Se": -1.5}, "mean_basin_volumes_Å3": {"Li": 3.9, "La": 22.0, "Se": 44.5}}, "structure": {"cell": {"a": 7.471, "c": 20.974}, "sites": [["Li", "18f", 0.0087, 0.3111, 0.1234], ["La", "6c", 0, 0, 0.3337], ["Se", "18f", 0.0034, 0.3592, 0.9139]], "relaxed_in": "r²SCAN", "starting_structure": "a calculated one from the Alexandria database"}, "ground_state": {"method": "r²SCAN", "program": "our DFT code", "energy_above_hull_meV_per_atom": 26, "magnetic_order": "none"}, "run_times": {"this_property": ["Our DFT code, r²SCAN single point with Bader charges (14 atoms, 5×5×5 k-mesh): 33 s on 4 vCPUs (Intel Xeon)."]}}